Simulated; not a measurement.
{"fragment": "Ni(PF3)", "formula": "NiPF3", "covered_by": "PF3*, 2 in the cell, or 1.9 a nm²", "face": "δ-Ni₂Si(100)", "about": "Part of a network of reactions for the thermal atomic layer deposition of Ni2Si on itself. The slab was cut from the crystal at rev-vdW-DF2's lattice (a = 5.016, b = 3.715, c = 7.040 Å), and is 6.9 Å thick, with its lowest 44% of atoms held and Ni outermost. In rev-vdW-DF2 it had the lowest surface energy, by only 1 to 3%, of 57 endings of 9 low-index faces that aren't polar, each in its smallest cell, at chemical potentials midway between those of the film's equilibria with its two neighbouring solids. In rev-vdW-DF2's tests of this slab with Cl, CO and an adatom, a finer k-mesh than the energies' moved an energy of adsorption by up to 0.007 eV (0.5%), a wider cell (where the site was the same) by 0.009 eV (0.7%), and more held layers by 0.07 eV (5.0%), where the percentages are of those energies' mean size. The film is taken to be this form of the crystal, though it may grow in another, or be amorphous.", "method": "Plane-wave PAW DFT in our DFT code. rev-vdW-DF2 made the structures and vibrations, from starts that learned potentials proposed, and r²SCAN+rVV10, optB88-vdW and RPBE are single points on those structures. optB88-vdW is close kin to rev-vdW-DF2, so their agreement shows little. RPBE has no dispersion, so it binds large fragments too weakly, to the slab and to each other. A star marks what is adsorbed. Energies are electronic, with no zero-point energy unless they say so. PET-MAD ran with D3 dispersion. The slab is Ni48Si24, with its lowest 32 atoms held, in a cell of 1.05 nm² by 22.5 Å, with a dipole correction. Its k-mesh is 2×2 shifted for structures and 3×3 for energies, which are extrapolated from a Gaussian smearing of 0.2 eV. Each energy had a search for lower electronic states. rev-vdW-DF2's also tested for a magnet, and the other methods have spin only where it found one. In a bond or a structure the slab's atoms are marked (s) and the layer's (l), and z is from the slab's highest atom under the layer alone. Atoms count as bonded within 1.22 times the sum of their covalent radii plus 0.1 Å, and hollows of different stacking aren't told apart. Wavenumbers are with the slab held still, so by the reduced mass the stretch of a bond to one of its atoms is too low, by up to about half where that atom is much the lighter. The layer is held still too, so the stretch of a heavy atom's bond to one of its light atoms can be several times too low. The layer's copies are spectators, and whatever the equation names is added to them. Every structure has that same count, which stay whole on the slab but are arranged anew, and its energy is taken against the layer alone, as its own search arranged it, which needn't be the lowest way. What is added can squeeze the spectators into the rest of a small cell, which can cost more than on a wide face at this coverage. Only a metal atom that is added, bare or in a complex, may bond to spectators, and not if one of its ligands is their like. Any other bond to one counts as another species, and so as another step. Whether such a layer would form, or last at a process's temperature, isn't tested here.", "the_layer_alone_in_rev-vdW-DF2": {"copies_by_their_bonds": {"P to 1 Ni": 2}}, "known_errors": ["Against 9 binding energies of H, O and small molecules on Ru, Rh and Ir, derived from measurements, the mean absolute error was 0.33 eV (29% of the mean size) in rev-vdW-DF2, 0.49 (43%) in r²SCAN+rVV10, 0.33 (29%) in optB88-vdW and 0.29 (25%) in RPBE. In rev-vdW-DF2, all of them were too strong. RPBE's error is mostly that of NH₃ and two alkanes, which it binds too weakly or not at all. In rev-vdW-DF2, 7 differences between them of over 0.2 eV (0.61 on average) were 25% off, and 100% had the right sign. So rev-vdW-DF2 missed our pass mark (0.2 eV and 25%, with differences under 50% off and 85% right in sign). Trends between faces are barely tested. No measured case had a halogen, a precursor or a large ligand, or was on Mo or a compound.", "In all 26 whole reactions that were checked against tabulated enthalpies (of metal halides, carbonyls and RuO₄), all four methods put the way from the gaseous precursor to the film too far uphill, by a mean 1.6 to 1.9 eV a molecule (47% to 57% of the mean size). Their spread doesn't show this error, and how it's shared among the steps is unknown.", "That check is of clean faces. Among spectators only two values were checked, water's binding among O on Ru and CO's barrier to burning among O on Rh (with 0.44 of a layer, against the measured 0.5), and the mean absolute error was 0.18 eV (20% of the mean size) in rev-vdW-DF2, 0.33 (37%) in r²SCAN+rVV10, 0.18 (21%) in optB88-vdW and 0.27 (30%) in RPBE. These are too few for a pass.", "A lower arrangement may exist. A fragment that is no step's reactant has seldom had such a start.", "Of 161 random states and tops on covered faces, a search twice as long from another seed found one lower by over 0.1 eV for 29 (18%), by 1.12 eV at most, and only a higher one for 25. It found one for 1 of the 2 that had none.", "In 14 random cases with no spin in the narrower cells, VASP's r²SCAN+rVV10 gave the saddles' heights over their two ends within 0.008 eV of this program's on average (1.0% of their mean size), and 0.04 eV at worst."], "search": "The learned potential PET-MAD relaxed 64 starts, and then 32 changes to the lowest. Some were set aside, as it bonded to a spectator (8 starts); it broke up (2 starts). Another learned potential relaxed the lowest again. DFT relaxed 5 of the proposed structures.", "reaction": "Ni(solid) + 3 HF(g) + PH3(g) → Ni(PF3)* + 3 H2(g)", "its_energy_eV": {"covered": {"rev-vdW-DF2": -2.97, "r²SCAN+rVV10": -3.2, "optB88-vdW": -3.14, "RPBE": -2.13, "range": "1.07 eV, 37% of their mean size (0.23 eV without RPBE)", "signs": "agree"}, "clean": {"rev-vdW-DF2": -2.98, "r²SCAN+rVV10": -3.18, "optB88-vdW": -3.15, "RPBE": -2.25}}, "rise_from_the_clean_face_eV": {"rev-vdW-DF2": 0.02, "r²SCAN+rVV10": -0.02, "optB88-vdW": 0.0, "RPBE": 0.13, "range": "0.15 eV, of values near zero (0.04 eV without RPBE)", "signs": "too near zero to tell"}, "in_rev-vdW-DF2": {"bonded": "Ni to 4 Ni and 3 Si", "bonded_on_the_clean_face": "Ni to 4 Ni and 3 Si", "bonds_to_the_slab_Å": {"Ni1–Si(s)": [2.33, 2.35, 2.6], "Ni1–Ni(s)": [2.38, 2.52, 2.53, 2.78]}, "own_bonds_Å": {"Ni1–P3": 2.08, "F2–P3": 1.58, "P3–F4": 1.58, "P3–F5": 1.58}, "bader_charge_e": -0.13, "bader_charges_e": {"Ni1": -0.12, "F2": -0.79, "P3": 2.37, "F4": -0.79, "F5": -0.8}, "work_function_eV": {"the_layer_alone": 5.33, "with_it": 5.45}, "wavenumbers_cm-1": "36 42 55 112 116 148 191 220 319 342 345 488 812 824 828", "to_the_nearest_spectators_Å": ["P3–F(l) 3.48", "P3–F(l) 3.63"], "structure_Å": "Ni1 0.00 0.00 0.32; F2 -0.60 0.90 3.33; P3 0.09 -0.17 2.39; F4 1.49 -0.24 3.12; F5 -0.55 -1.47 3.04; Ni(s) -0.14 -0.14 -2.05; Ni(s) 1.50 1.63 -1.35; Si(s) -1.72 -1.78 -0.48; Si(s) 2.05 -0.54 -0.64; Si(s) -0.66 2.05 -0.60; Ni(s) 0.47 -2.22 -0.78; Ni(s) -2.25 0.39 -0.78; F(l) 1.70 2.86 2.97; F(l) -3.49 -0.36 2.99"}, "run_times": ["a search for a fragment's layers with the learned potential PET-MAD (120 atoms): 4,139 s on 16 vCPUs (AMD EPYC).", "anneals by molecular dynamics, and relaxations with a learned potential, and not DFT (80 atoms): 121 s on one shared H100.", "relaxations with a learned potential, and not DFT, 2 runs (80 to 85 atoms): 2 to 3 s each on one shared H100.", "rev-vdW-DF2 relaxation of a slab in our DFT code, 10 runs (80 to 85 atoms): 79 to 641 s each on 16 vCPUs (AMD EPYC, Intel Xeon).", "rev-vdW-DF2 single point on a slab in our DFT code, with a search for lower electronic states, 3 runs (80 to 85 atoms): 21 to 367 s each on 16 vCPUs (AMD EPYC).", "a search for a fragment's poses with the learned potential PET-MAD (77 atoms): 600 s on 16 vCPUs (AMD EPYC).", "a search for a fragment's poses among spectators with the learned potential PET-MAD (85 atoms): 344 s on 16 vCPUs (Intel Xeon).", "r²SCAN+rVV10 single point on a slab in our DFT code, with a search for lower electronic states, 2 runs (80 to 85 atoms): 150 to 223 s each on 16 vCPUs (AMD EPYC).", "optB88-vdW single point on a slab in our DFT code, with a search for lower electronic states, 2 runs (80 to 85 atoms): 47 to 81 s each on 16 vCPUs (AMD EPYC).", "RPBE single point on a slab in our DFT code, with a search for lower electronic states, 2 runs (80 to 85 atoms): 33 to 52 s each on 16 vCPUs (AMD EPYC).", "rev-vdW-DF2 force constants of an adsorbate by finite differences in our DFT code (85 atoms): 400 s on 16 vCPUs (AMD EPYC)."]}